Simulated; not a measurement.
{"material": "amorphous Y₄₁Zr₃₈Hf₂₁ oxide", "nominal_atomic_percent": {"Hf": 7.51, "O": 64.22, "Y": 14.67, "Zr": 13.6}, "how_its_cells_were_made": "The learned potential PET-MAD-S 1.6 cooled 6 melts of about 100 atoms (starting temperature 3900 to 4500 K) at 85 to 300 K/ps, with its pressure corrected to DFT's, to 45% of their starting temperature, and then to 300 K in a few ps. VASP, in r²SCAN+rVV10 without spin, then relaxed each glass's atoms and volume at 0 K. Springs kept the hot anions from pairing. So fast a quench leaves more disorder than a real glass has, and the composition may really crystallise or unmix.", "cell": "Number 1 of 6. One cell's values scatter about the glass's.", "atoms_in_the_cell": {"Hf": 8, "O": 63, "Y": 14, "Zr": 13}, "structure": {"method": "A learned potential's quench, last relaxed in r²SCAN+rVV10 by our DFT code.", "cubic_cell_side_angstrom": 11.072, "positions_angstrom": {"Hf": [[5.81, 1.7, 7.62], [0.9, 8.3, 0.45], [8.71, 7.69, 5.35], [10.39, 9.8, 3.4], [7.62, 4.12, 1.46], [3.44, 4.09, 7.38], [6.38, 4.27, 9.59], [3.72, 6.85, 5.67]], "O": [[3.91, 11.03, 0.34], [3.48, 2.81, 3.97], [9.99, 2.12, 2.73], [4.98, 0.23, 8.7], [2.72, 8.78, 1.52], [2.55, 2.26, 6.92], [10.66, 6.51, 0.3], [4.8, 5.89, 7.12], [4.91, 5.65, 4.36], [10.65, 8.71, 9.99], [0.48, 8.62, 4.69], [2.18, 7.8, 6.67], [7.45, 5.89, 2.43], [7.9, 8.39, 8.39], [8.29, 7.77, 0.77], [5.79, 4.31, 0.53], [9.82, 10.34, 5.3], [10.58, 0.32, 7.5], [2.44, 6.79, 4.06], [4.37, 4.04, 9.2], [2.11, 7.0, 10.36], [1.95, 2.03, 1.56], [9.03, 10.62, 2.08], [8.24, 4.14, 10.5], [7.74, 6.0, 6.15], [0.88, 4.18, 3.22], [10.19, 7.9, 6.68], [9.62, 4.59, 1.87], [4.88, 6.92, 0.21], [4.28, 8.73, 5.3], [9.48, 2.76, 8.2], [1.59, 9.98, 8.31], [5.9, 8.62, 2.72], [4.87, 0.37, 6.06], [1.34, 4.34, 0.12], [2.1, 10.63, 5.73], [3.6, 5.2, 2.0], [6.54, 2.14, 9.62], [10.93, 8.22, 2.16], [8.73, 0.13, 9.89], [10.05, 5.62, 8.77], [8.38, 3.22, 5.72], [9.85, 6.24, 4.22], [6.85, 3.68, 7.66], [6.45, 0.14, 2.3], [6.94, 8.53, 5.88], [1.11, 10.35, 0.31], [7.67, 0.6, 4.65], [10.64, 2.02, 10.8], [10.58, 4.64, 6.34], [1.03, 10.67, 3.06], [10.73, 2.08, 5.44], [2.52, 5.03, 5.82], [7.73, 2.05, 0.9], [7.46, 0.7, 7.36], [7.23, 5.96, 8.86], [5.08, 8.56, 8.49], [6.35, 9.87, 11.0], [4.87, 2.99, 6.28], [1.7, 4.47, 8.4], [7.28, 3.23, 3.27], [8.62, 8.43, 3.44], [3.7, 11.02, 3.5]], "Y": [[4.24, 8.86, 10.8], [6.4, 4.2, 5.23], [3.56, 9.87, 7.36], [9.95, 3.84, 4.24], [3.56, 5.19, 11.01], [7.02, 10.21, 8.9], [2.46, 9.06, 3.85], [0.63, 6.52, 5.64], [10.97, 10.81, 9.67], [5.38, 6.53, 2.33], [9.0, 7.24, 9.84], [5.84, 10.16, 4.42], [0.46, 2.77, 7.29], [5.74, 0.95, 0.32]], "Zr": [[3.29, 1.26, 5.16], [9.1, 1.07, 6.13], [8.8, 4.57, 7.42], [8.78, 2.12, 10.08], [2.76, 4.62, 3.65], [2.42, 0.14, 1.64], [8.11, 1.3, 2.82], [7.43, 9.36, 1.66], [0.7, 5.59, 9.83], [0.44, 9.68, 6.59], [6.4, 7.31, 7.54], [0.3, 3.06, 1.42], [9.48, 6.67, 2.16]]}}, "density": {"method": "The volume that VASP's r²SCAN+rVV10 gave after the learned potential's quench.", "known_error": "It was 4% from the measured density (root mean square) in 45 oxide glasses and dense films.", "g_per_cm3": 5.95}, "thermal_conductivity": {"method": "Calculated by the harmonic theory of Allen and Feldman, in r²SCAN+rVV10 without spin, by our plane-wave PAW DFT code. That relaxed the cell's atoms again at its volume, to 0.003 eV/Å, and found its force constants by perturbation theory, at 500 eV and Γ. They were interpolated to 4×4×4 wavevectors, with the long-ranged forces of the Born charges. A mode's diffusivity sums its couplings to the others by the heat flux, and we gave that sum's delta function a Gaussian's standard deviation of 1.1 meV, which is four spacings of the lower half of the modes. The modes have Bose–Einstein statistics, and the structure is frozen at every temperature. Anharmonicity, the long free paths of sound waves, any electrons' heat and a film's interfaces are left out.", "known_error": "It usually reads low, and it failed its check on films. For about 55 bulk oxide glasses at room temperature, it gave a median 0.8 of the measured value, and 0.65 to 1.1 for eight in ten. About a quarter of those were measured as diffusivities, which we multiplied by our own heat capacities. For 19 oxide and nitride films the median was 0.8 too, but that range was 0.5 to 1.6, and it predicted the changes between one laboratory's films no better than assuming none. In–Zn and In–Ga–Zn oxides read 0.45 to 0.75, and no oxide of Hf or Zr could be checked. Other temperatures are nearly unchecked, and the cold values can be much lower still, as Si₃N₄'s was at 100 K.", "cautions": ["Some of these results are doubtful; see the notes after them."], "at_300_k_w_per_m_k": 0.835, "along_x_y_and_z_at_300_k_w_per_m_k": [0.825, 0.889, 0.791], "by_temperature_w_per_m_k": {"100 K": 0.432, "150 K": 0.592, "200 K": 0.705, "250 K": 0.782, "300 K": 0.835, "400 K": 0.9, "500 K": 0.935, "600 K": 0.955}, "notes_on_the_results": {"cautions": ["In this cell, some interpolated modes away from Γ are imaginary, and are left out."]}}, "dielectric_response": {"method": "Perturbation theory in r²SCAN+rVV10 by our DFT code, on a shifted 2×2×2 mesh, with the ions' part from the harmonic modes at Γ. One soft mode can dominate that part in a cell.", "known_error": "These weren't themselves checked against measurements. In 356 oxide cells both constants were a median 2% above those of a method in VASP, whose static constant erred by about 25% against measured oxides. That one was 1.6 to 1.8 times too high for five of nine films with much La or Zr, and only 0.4 to 0.6 of the four highest measured constants, those of Nb₂O₅, SrTa₂O₆, LaLuO₃ and a bismuth borate.", "electronic_dielectric_constant": 4.12, "static_dielectric_constant": 19.5, "mean_born_charges_e": {"Hf": 4.69, "O": -2.49, "Y": 3.84, "Zr": 5.04}}, "notes_on_the_results": {"remarks": ["2 of the 6 melts showed Bragg peaks at first, and ended amorphous only when cooled again, faster."]}, "run_times": ["r²SCAN+rVV10 relaxation, perturbation theory with a field and Allen–Feldman sums in our DFT code (98 atoms): 485 s on 16 vCPUs (AMD EPYC)."]}